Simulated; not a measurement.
{"formula": "SiC", "space_group": "F-43m", "property": "a dopant's or impurity's charge states, levels and formation energy", "of": {"defect": "interstitial Pt"}, "series": ["Guests between the atoms in SiC (F-43m)", "Pt between the atoms in different crystals"], "results": {"r²SCAN": {"method": {"name": "r²SCAN supercell at one k-point, searched from several starting structures in PBEsol, with more supplied afterwards, corrected for its size, and set against HSE06's band edges, with the energies of the states that are stable or nearly so from a larger supercell of 144 atoms", "program": "VASP 6.6.1 for the supercells and the alignment of the band edges, and our DFT code for the host's permittivities, gap in HSE06 and competing phases, with our own scripts for the search, the relaxations and the size correction", "known_error": "As it's run here, against 10 measured levels of interstitials (all in Si or Ge), this method was 0.08 eV off on average, or 7% of the gap (18% at worst), where guessing mid-gap is 27% off. Any that it didn't find in the gap (2) count as at its edge. That passed our mark. As it's run here, against 33 measured levels of 4d and 5d metals on a site (21 in Si or Ge), this method was 0.18 eV off on average, or 14% of the gap (35% at worst), and mostly too high, where guessing mid-gap is 26% off. Any that it didn't find in the gap (5) count as at its edge. That passed our mark. The tests of the method as it's run here weren't blind: the calculation, and our rules for which values count, were refined after results on those cases had been seen, though nothing was fitted to them. Formation energies were checked only for 8 interstitial 3d metals in Si, and were 0.43 eV (16%) from measured ones on average, and mostly too low.", "formation_energies": "They are VASP's, all lowered by 0.05 eV, which is our DFT code's difference from it on single points at a charge of +2, each with its own elements. That is because VASP's PAW files here are lighter."}, "values": {"host_band_gap_in_HSE06_eV": 2.23, "stable_charges": [3, 2, 1, 0], "further_charges_may_be_stable": true, "transition_levels": [{"charges": "+3/+2", "above_valence_band_eV": 0.23, "below_conduction_band_eV": 2.0}, {"charges": "+2/+1", "above_valence_band_eV": 1.32, "below_conduction_band_eV": 0.9}, {"charges": "+1/0", "above_valence_band_eV": 1.6, "below_conduction_band_eV": 0.63}], "formation_energy_with_fermi_level_at_valence_band_top_eV": {"+4": 6.41, "+3": 6.41, "+2": 6.64, "+1": 7.96, "0": 9.56}, "formation_energy_with_fermi_level_in_mid_gap_eV": 8.87, "growth_for_these_energies": {"favours_the_defect": "most", "chemical_potentials_from_elements_at_0_K_eV": {"Pt": -0.86}, "in_equilibrium_with": ["elemental C", "solid Pt₂Si from the Materials Project"]}, "unpaired_electrons": {"+3": 1, "+2": 0, "+1": 1, "0": 0}, "capture_of_a_carrier": {"charge_before": 1, "captures": "hole", "zero_phonon_line_eV": 1.32, "relaxation_energy_eV": 0.41, "mean_phonon_energy_meV": 100, "huang_rhys_factor": 4.1, "classical_barrier_to_nonradiative_capture_eV": 0.5, "emission_peak_if_radiative_eV": 0.91, "emission_width_at_300_K_eV": 0.49}}, "bader_charges": {"method": "Bader's partition of r²SCAN's density in our DFT code, on VASP's structures and spins, in units of e. They are usually much smaller than formal charges.", "by_the_cell's_charge": {"+3": {"guest": -1.71, "nearest_neighbours": [{"element": "Si", "count": 4, "mean_charge": 2.82, "in_the_perfect_crystal": 2.89}, {"element": "C", "count": 1, "mean_charge": -1.18, "in_the_perfect_crystal": -2.89}]}, "+2": {"guest": -1.85, "nearest_neighbours": [{"element": "Si", "count": 4, "mean_charge": 2.81, "in_the_perfect_crystal": 2.89}, {"element": "C", "count": 1, "mean_charge": -1.35, "in_the_perfect_crystal": -2.89}]}, "+1": {"guest": -1.88, "nearest_neighbours": [{"element": "Si", "count": 4, "mean_charge": 2.8, "in_the_perfect_crystal": 2.89}, {"element": "C", "count": 1, "mean_charge": -1.59, "in_the_perfect_crystal": -2.89}]}, "0": {"guest": -1.0, "nearest_neighbours": [{"element": "Si", "count": 5, "mean_charge": 2.81, "in_the_perfect_crystal": 2.89}, {"element": "C", "count": 4, "mean_charge": -2.54, "in_the_perfect_crystal": -2.89}]}}}, "second_code": {"method": "Our DFT code repeated the stable states in r²SCAN as single points on VASP's structures and spins, with its own PAW files and its own energies of the elements. It then searched each for a lower electronic state, with the spin free and the atoms held. The structures, the band edges, any change in a larger supercell and any hydrogen-like estimate are taken from the first calculation, so those aren't checked.", "levels_above_valence_band": {"(+3/+2)": {"VASP_eV": 0.23, "dft_eV": 0.23, "difference_as_percent_of_the_gap": 0.3}, "(+2/+1)": {"VASP_eV": 1.32, "dft_eV": 1.34, "difference_as_percent_of_the_gap": 0.9}, "(+1/0)": {"VASP_eV": 1.6, "dft_eV": 1.57, "difference_as_percent_of_the_gap": -1.3}}, "formation_energy_from_the_elements_in_mid_gap": {"VASP_eV": 8.06, "dft_eV": 8.01, "difference_as_percent": -0.7}, "search_by_charge": {"+3": "It found no state more than 0.05 eV lower.", "+2": "It found no state more than 0.05 eV lower.", "+1": "It found no state more than 0.05 eV lower.", "0": "It found no state more than 0.05 eV lower."}}, "g0w0": {"method": "Our DFT code ran G₀W₀ from r²SCAN, without spin–orbit coupling, on the host's own cell, with a k-mesh of 6×6×6, and on the defect's closed shells, with the supercell's 72 sites and one k-point. A closed shell's quasiparticle gives the level with the atoms held, and our own code corrects that for the cell's size, taking its charge as a point. VASP's energy of the relaxation that follows is added where an electron leaves, and subtracted where one arrives. A level that takes several electrons at once is the mean of its steps. These levels weren't converged in the cell's size or checked against measurements, and a d or f level can depend strongly on the functional from which G₀W₀ starts.", "host's_gap_eV": 2.59, "levels": {"(+3/+2)": {"r²SCAN's_level_as_percent_of_HSE06's_gap": 10, "G₀W₀'s_level_above_its_valence_band_eV": 0.1, "as_percent_of_its_gap": 4, "steps": [{"from_charge": 2, "to_charge": 3, "G₀W₀'s_level_with_the_atoms_held_eV": -0.33, "r²SCAN's_relaxation_energy_eV": 0.35, "change_in_a_larger_supercell_eV": 0.07}]}, "(+2/+1)": {"r²SCAN's_level_as_percent_of_HSE06's_gap": 59, "G₀W₀'s_level_above_its_valence_band_eV": 1.38, "as_percent_of_its_gap": 53, "steps": [{"from_charge": 2, "to_charge": 1, "G₀W₀'s_level_with_the_atoms_held_eV": 1.71, "r²SCAN's_relaxation_energy_eV": 0.35, "change_in_a_larger_supercell_eV": 0.01}]}, "(+1/0)": {"r²SCAN's_level_as_percent_of_HSE06's_gap": 72, "G₀W₀'s_level_above_its_valence_band_eV": 1.59, "as_percent_of_its_gap": 61, "steps": [{"from_charge": 0, "to_charge": 1, "G₀W₀'s_level_with_the_atoms_held_eV": 0.95, "r²SCAN's_relaxation_energy_eV": 0.61, "doubt": "Relaxed from its copy nearest the initial structure, the final state lies 0.08 eV higher in this supercell, so the relaxation energy is unsure by at least that difference. The guest has a host atom's site at a charge of +1 but not at 0, so this relaxation energy includes that rearrangement.", "change_in_a_larger_supercell_eV": 0.03}]}}}}, "HSE06": {"method": {"name": "HSE06 supercell at one k-point, with the atoms relaxed from where r²SCAN left them after a search in PBEsol, and from the structures that were supplied afterwards, and corrected for its size, with r²SCAN's changes of energy in a larger supercell of 144 atoms", "program": "Our DFT code, after the semilocal runs in VASP 6.6.1, with our own scripts for the search, the relaxations and the size correction", "known_error": "As it's run here, against 9 measured levels of interstitials (all in Si or Ge), this method was 0.13 eV off on average, or 12% of the gap (28% at worst), where guessing mid-gap is 26% off. Any that it didn't find in the gap (2) count as at its edge. That missed our pass mark, since it lacked over a fifth of the levels. It gave no value for 1 more. As it's run here, against 33 measured levels of 4d and 5d metals on a site (21 in Si or Ge), this method was 0.12 eV off on average, or 10% of the gap (32% at worst), and mostly too high, where guessing mid-gap is 26% off. Any that it didn't find in the gap (6) count as at its edge. That passed our mark. The tests of the method as it's run here weren't blind: the calculation, and our rules for which values count, were refined after results on those cases had been seen, though nothing was fitted to them."}, "values": {"host_band_gap_eV": 2.23, "stable_charges": [2, 0], "further_charges_may_be_stable": true, "transition_levels": [{"charges": "+2/0", "above_valence_band_eV": 1.24, "below_conduction_band_eV": 0.99}]}}, "DD-RSH-CAM": {"method": {"name": "DD-RSH-CAM supercell at one k-point, with the atoms relaxed from where r²SCAN left them after a search in PBEsol, and from the structures that were supplied afterwards, and corrected for its size, with r²SCAN's changes of energy in a larger supercell of 144 atoms", "program": "Our DFT code, after the semilocal runs in VASP 6.6.1, with our own scripts for the search, the relaxations and the size correction", "known_error": "As it's run here, against 9 measured levels of interstitials (all in Si or Ge), this method was 0.23 eV off on average, or 20% of the gap (54% at worst), and mostly too high, where guessing mid-gap is 26% off. Any that it didn't find in the gap (2) count as at its edge. That missed our pass mark, since it lacked over a fifth of the levels. It gave no value for 1 more. As it's run here, against 31 measured levels of 4d and 5d metals on a site (21 in Si or Ge), this method was 0.17 eV off on average, or 13% of the gap (32% at worst), and mostly too high, where guessing mid-gap is 25% off. Any that it didn't find in the gap (6) count as at its edge. That passed our mark. It gave no value for 2 more. The tests of the method as it's run here weren't blind: the calculation, and our rules for which values count, were refined after results on those cases had been seen, though nothing was fitted to them."}, "values": {"host_band_gap_eV": 2.44, "stable_charges": [4, 3, 2, 1, 0], "further_charges_may_be_stable": true, "transition_levels": [{"charges": "+4/+3", "above_valence_band_eV": 0.03, "below_conduction_band_eV": 2.42}, {"charges": "+3/+2", "above_valence_band_eV": 0.16, "below_conduction_band_eV": 2.29}, {"charges": "+2/+1", "above_valence_band_eV": 1.41, "below_conduction_band_eV": 1.03}, {"charges": "+1/0", "above_valence_band_eV": 1.47, "below_conduction_band_eV": 0.98}], "capture_of_a_carrier": {"charge_before": 1, "captures": "hole", "zero_phonon_line_eV": 1.41, "relaxation_energy_eV": 0.48, "mean_phonon_energy_meV": 104, "huang_rhys_factor": 4.6, "classical_barrier_to_nonradiative_capture_eV": 0.46, "emission_peak_if_radiative_eV": 0.94, "emission_width_at_300_K_eV": 0.53}}}}, "agreement": "The functionals r²SCAN, HSE06 and DD-RSH-CAM agree that this defect can turn positive (a donor level), but not on its charges: in r²SCAN it is stable at a charge of +3, +2, +1 and 0; in HSE06 at +2 and 0; in DD-RSH-CAM at +4, +3, +2, +1 and 0. A level counts here however deep it is, and needn't dope the crystal. Further charges may be stable in each. Of the levels that can be compared, (+1/0) differs most: r²SCAN and DD-RSH-CAM put it 72% and 60% of the way up their gaps, and differ by 12% of the gap. These results aren't independent: they share the structures that were supplied, the hybrids otherwise start from r²SCAN's structures and spins, or from each other's, and try no other charge, and r²SCAN takes HSE06's band edges.", "formation_energy_from_the_elements_in_mid_gap": {"about": "The guest comes from its element at 0 K, and any atom that it replaces returns to its own, so no compound limits their chemical potentials. The Fermi level is in the middle of HSE06's gap, and each method has its own lowest charge there. The elements have r²SCAN's structures and magnetic orders in each method, but for weak moments and moves worth under 0.05 eV, and any change that r²SCAN found in a larger supercell is added in each. Unless it's noted otherwise, the r²SCAN and rev-vdW-DF2 values are VASP's, shifted by our DFT code's difference from it on single points in r²SCAN. The HSE06 value comes from the same code and supercells as its levels, with no dispersion forces. The rev-vdW-DF2 value comes from single points in VASP on r²SCAN's structures and spins, at each charge within 0.5 eV of the lowest in r²SCAN. HSE06's and rev-vdW-DF2's formation energies haven't been checked against measurements. HSE06's value rests on elemental Pt, and a hybrid is poorly suited to a metal with partly filled d bands.", "r²SCAN": {"program": "VASP, shifted towards our DFT code", "charge": 2, "energy_eV": 8.01}, "HSE06": {"program": "our DFT code", "charge": 2, "energy_eV": 8.04, "by_charge_with_fermi_level_at_valence_band_top_eV": {"+2": 5.82, "0": 8.29}}, "rev-vdW-DF2": {"program": "VASP, shifted towards our DFT code", "charge": 2, "energy_eV": 8.01}, "agreement": {"on_the_sign": "they agree", "spread_eV": 0.03, "spread_as_percent_of_the_mean_size": 0}}, "explaining_quantities": {"about": "These are for the first supercell, and the charges that came out stable, except those whose energy is only an estimate. Each functional relaxes from the last one's structure, and stops once it's predicted to gain under 8 meV more (16 in r²SCAN, after its first step), so distances may be a few hundredths of an Å off its own minimum, or still the last one's. One k-point can split bonds that should be equal, by as much as 6% for a soft centre in a narrow gap, and so a splitting of that size doesn't show a real distortion. A guest's move off its site may be false too. Orbitals are Kohn–Sham ones at the supercell's one k-point, which misses the band edges, and count from that functional's own valence-band top with no correction for the cell's charge, so they aren't transition levels. The nearest atoms needn't all be bonded.", "host_band_edges_on_r²SCAN's_structure_with_the_mean_potentials_aligned": {"r²SCAN": {"valence_band_top_eV": 0.0, "conduction_band_bottom_eV": 1.72}, "HSE06": {"valence_band_top_eV": -0.49, "conduction_band_bottom_eV": 1.74}}, "host_static_permittivity_in_r²SCAN_principal_values": [9.9, 9.9, 9.9], "r²SCAN": {"moments_and_shares": "within VASP's atomic spheres", "by_charge": {"+3": {"no_atom_moved_in_this_functional": true, "nearest_atoms_Å": {"Si": [2.24, 2.24, 2.25, 2.29], "C": [2.41]}, "largest_move_of_a_host_atom_Å": 2.63, "the_cell's_moment_μB": 1, "moment_on_the_guest_μB": 0.09, "highest_filled_orbital": {"eV": 0.23, "percent_on_the_guest": 17}, "lowest_empty_orbital": {"eV": 0.81, "percent_on_the_guest": 22}}, "+2": {"nearest_atoms_Å": {"Si": [2.23, 2.24, 2.25, 2.26], "C": [2.28]}, "largest_move_of_a_host_atom_Å": 2.57, "the_cell's_moment_μB": 0, "highest_filled_orbital": {"eV": 0.3, "percent_on_the_guest": 22}, "lowest_empty_orbital": {"eV": 1.58, "percent_on_the_guest": 4}}, "+1": {"nearest_atoms_Å": {"Si": [2.24, 2.24, 2.25, 2.26], "C": [2.28]}, "largest_move_of_a_host_atom_Å": 2.58, "the_cell's_moment_μB": 1, "moment_on_the_guest_μB": 0.01, "highest_filled_orbital": {"eV": 1.12, "percent_on_the_guest": 3}, "lowest_empty_orbital": {"eV": 2.07, "percent_on_the_guest": 31}}, "0": {"nearest_atoms_Å": {"C": [2.0, 2.01, 2.27, 2.34], "Si": [2.13, 2.35, 2.36, 2.4, 2.42]}, "largest_move_of_a_host_atom_Å": 0.51, "the_cell's_moment_μB": 0, "highest_filled_orbital": {"eV": 0.8, "percent_on_the_guest": 28}, "lowest_empty_orbital": {"eV": 2.44, "percent_on_the_guest": 14}}}}, "HSE06": {"moments_and_shares": "Hirshfeld's and Voronoi's, in our DFT code", "by_charge": {"+2": {"nearest_atoms_Å": {"Si": [2.24, 2.24, 2.25, 2.28], "C": [2.25]}, "largest_move_of_a_host_atom_Å": 2.56, "the_cell's_moment_μB": 0, "highest_filled_orbital": {"eV": 0.33, "percent_on_the_guest": 11}, "lowest_empty_orbital": {"eV": 2.27, "percent_on_the_guest": 3}}, "0": {"nearest_atoms_Å": {"C": [1.99, 2.0, 2.25, 2.32], "Si": [2.13, 2.35, 2.36, 2.4, 2.42]}, "largest_move_of_a_host_atom_Å": 0.5, "the_cell's_moment_μB": 0, "highest_filled_orbital": {"eV": 0.85, "percent_on_the_guest": 14}, "lowest_empty_orbital": {"eV": 2.98, "percent_on_the_guest": 3}}}}, "DD-RSH-CAM": {"moments_and_shares": "Hirshfeld's and Voronoi's, in our DFT code", "by_charge": {"+4": {"nearest_atoms_Å": {"Si": [2.23, 2.24, 2.24, 2.26]}, "largest_move_of_a_host_atom_Å": 3.06, "the_cell's_moment_μB": 0, "highest_filled_orbital": {"eV": -0.44, "percent_on_the_guest": 1}, "lowest_empty_orbital": {"eV": 2.25, "percent_on_the_guest": 4}}, "+3": {"nearest_atoms_Å": {"Si": [2.24, 2.26, 2.26, 2.3], "C": [2.39]}, "largest_move_of_a_host_atom_Å": 2.63, "the_cell's_moment_μB": 1, "moment_on_the_guest_μB": 0.11, "highest_filled_orbital": {"eV": 0.32, "percent_on_the_guest": 9}, "lowest_empty_orbital": {"eV": 1.68, "percent_on_the_guest": 11}}, "+2": {"nearest_atoms_Å": {"Si": [2.24, 2.24, 2.24, 2.27], "C": [2.25]}, "largest_move_of_a_host_atom_Å": 2.57, "the_cell's_moment_μB": 0, "highest_filled_orbital": {"eV": 0.35, "percent_on_the_guest": 10}, "lowest_empty_orbital": {"eV": 2.59, "percent_on_the_guest": 2}}, "+1": {"nearest_atoms_Å": {"Si": [2.23, 2.23, 2.25, 2.26], "C": [2.26]}, "largest_move_of_a_host_atom_Å": 2.57, "the_cell's_moment_μB": 1, "moment_on_the_guest_μB": 0.01, "highest_filled_orbital": {"eV": 1.12, "percent_on_the_guest": 1}, "lowest_empty_orbital": {"eV": 2.91, "percent_on_the_guest": 11}}, "0": {"nearest_atoms_Å": {"C": [1.99, 2.0, 2.26, 2.33], "Si": [2.12, 2.35, 2.36, 2.4, 2.43]}, "largest_move_of_a_host_atom_Å": 0.51, "the_cell's_moment_μB": 0, "highest_filled_orbital": {"eV": 0.84, "percent_on_the_guest": 13}, "lowest_empty_orbital": {"eV": 3.21, "percent_on_the_guest": 3}}}}}, "structure": {"host": {"relaxed_in": "r²SCAN", "relaxed_by": "our DFT code", "cell": {"a": 4.357}, "sites": [["Si", "4a", 0, 0, 0], ["C", "4c", 0.25, 0.25, 0.25]], "starting_structure": "a measured one from the Crystallography Open Database"}, "defect_in_r²SCAN": {"supercell_vectors_Å": [[0.0, -4.357, 8.713], [8.713, 0.0, 4.357], [-4.357, 8.713, 0.0]], "the_16_nearest_atoms_from_the_guest_by_charge_Å": {"+3": [["Si", -1.1, -1.61, -1.1], ["Si", -1.11, 1.31, 1.45], ["Si", 1.45, 1.3, -1.11], ["Si", 1.38, -1.18, 1.38], ["C", -1.67, 0.47, -1.67], ["C", -2.09, -2.27, 0.23], ["C", 0.23, -2.28, -2.09], ["C", -2.05, 2.34, 0.25], ["C", 0.25, 2.33, -2.06], ["C", -2.04, 0.02, 2.37], ["C", 2.36, 0.02, -2.06], ["C", -2.18, -0.64, -2.18], ["C", 2.36, -2.2, 0.14], ["C", 0.16, -2.18, 2.37], ["C", 0.18, 2.24, 2.37], ["C", 2.39, 2.22, 0.18]], "+2": [["Si", -1.02, -1.33, -1.47], ["Si", 1.47, -1.36, 0.99], ["Si", -1.14, 1.6, 1.11], ["Si", 1.41, 1.06, -1.42], ["C", -1.57, -0.48, 1.57], ["C", 0.3, 2.18, 2.02], ["C", -2.04, 2.2, -0.32], ["C", -2.18, 0.58, 2.14], ["C", 0.29, -2.41, 1.97], ["C", -2.0, -2.39, -0.3], ["C", 2.43, -0.1, 1.97], ["C", -2.01, -0.09, -2.44], ["C", 2.43, 2.11, -0.24], ["C", 0.21, 2.11, -2.45], ["C", 0.2, -2.29, -2.42], ["C", 2.42, -2.32, -0.25]], "+1": [["Si", -1.37, -0.99, -1.48], ["Si", -1.36, 1.48, 0.99], ["Si", 1.53, -1.17, 1.15], ["Si", 1.04, 1.41, -1.42], ["C", -0.54, -1.55, 1.58], ["C", 2.2, 0.27, 2.01], ["C", 2.19, -2.03, -0.3], ["C", -0.06, 2.39, 1.97], ["C", -0.12, -2.0, -2.4], ["C", 0.56, -2.22, 2.15], ["C", -2.44, -1.96, -0.33], ["C", -2.43, 0.34, 1.99], ["C", 2.12, 0.21, -2.41], ["C", 2.12, 2.42, -0.24], ["Si", -1.33, -3.0, 0.76], ["Si", -1.32, -0.73, 3.02]], "0": [["C", -1.43, -1.34, -0.39], ["C", 1.3, 1.4, -0.62], ["Si", 0.18, 0.28, -2.11], ["C", 1.11, -1.06, 1.67], ["C", -1.14, 1.21, 1.64], ["Si", -0.08, -2.28, 0.54], ["Si", 2.3, 0.09, 0.5], ["Si", -2.34, 0.03, 0.54], ["Si", 0.0, 2.37, 0.49], ["Si", -0.01, 0.1, 2.73], ["C", 1.13, -1.05, -2.9], ["C", -1.14, 1.23, -2.91], ["C", 1.06, -3.21, -0.61], ["Si", 2.14, -2.09, -1.7], ["C", 3.26, -1.03, -0.63], ["C", -3.28, 1.16, -0.61]]}}}, "notes": {"on all the methods": ["Charges from +4 to 0 were calculated, in a supercell of 72 atoms whose images lie 9.7 Å apart. There, at one mean-value k-point, away from Γ, VASP relaxed 78 defect structures with PBEsol, and then, with r²SCAN, the best at each charge that the defect held. A relaxation stops, often at its first step in the second functional, once it is predicted to gain under 4 meV more in the first or 8 meV in the second (16 after its first step), and that gain is counted. One that runs out of steps may have up to 50 meV left. The size correction (after Kumagai and Oba) uses a static permittivity of 9.9. Of the structures in PBEsol, 48 began from random places, at charges of +3, +2, +1 and 0, and one of these came to no usable end. Where PBEsol left other forms near the best there, the lowest few were relaxed in r²SCAN too. Last, five in PBEsol began from the best structure of a nearby charge. That stage, with its finds carried to nearby charges, lowered the first supercell's own state by 0.06 eV at +1 and 0.06 eV at 0. After all that, four more structures were supplied, since other runs of ours suggested a lower state or a further stable charge. At +4 and +3 there were two that we had reached by relaxations, at this charge or others, from a structure that a separate search of ours by DFT had found for the same defect in another supercell. At +1 there was one that we had reached by relaxations, at this charge or others, from a starting structure with the guest in a host atom's place and that atom beside it. At +2 there was one that we had reached by relaxations, at this charge or others, from a structure that our searches by DFT had found for another guest in this crystal. Each was relaxed in r²SCAN in the first supercell and, if it was sound there, in the larger one, which decides. That lowered r²SCAN's own state by 1.84 eV at +4, 1.37 eV at +3, 0.65 eV at +2 and 0.25 eV at +1. Each form that we had reached so was also tried in PBEsol at any nearby charge where it seemed promising, and only the best were supplied.", "But for what was supplied, only its likeliest places and some random ones were calculated, so a lower one may have been missed.", "A guest that takes a host atom's site, and leaves that atom between the others, can count as this defect too, but the search often misses such forms. The values aren't compared with those of the two as separate defects, which may cost less.", "Only the nearest neighbours are listed, so longer bonds may be left out.", "Every value leaves out spin–orbit coupling, which in r²SCAN hardly changes the host's gap. It is strong in the 5d shell of Pt, so any level or spin that involves that shell is less sure.", "The host was relaxed with its symmetry kept. On a coarser k-mesh that both codes took, VASP's gap with the supercell's PAW files differs from our DFT code's in HSE06 by +0.004 eV (+0.2%), and in DD-RSH-CAM by +0.025 eV (+1.0%).", "DD-RSH-CAM's share of exact exchange comes from the electronic permittivity in r²SCAN, and wasn't made self-consistent. Fitted to the screening in the random-phase approximation on r²SCAN's bands, its inverse range is 1.45 Å⁻¹.", "The search can still miss a lower structure. In 91 settled defects of a random sample, twelve further random starting structures at each charge that they held lowered the least energy at some Fermi level by over 0.1 eV in 11, in r²SCAN's first supercell. The median of those falls was 0.4 eV (17% of the gap), and the largest 1.9 eV. Counting unstable charges too, 27 of 424 states fell by over 0.1 eV. This record's values include no such further random structures.", "At a charge of +1 and 0, the stage with random starts replaced the search's earlier state, for a gain of under 0.5 eV. That earlier state didn't go on to any larger supercell or hybrid, where it could be the lower. ", "To scale any error here, 0.1 eV is 4.5% of this crystal's gap in HSE06. The tests and other runs of ours that the methods' notes cite mostly used earlier builds of the programs."], "on r²SCAN": ["Aligned by the mean electrostatic potential, HSE06's valence-band top lies 0.49 eV below r²SCAN's, and its conduction-band bottom 0.01 eV above r²SCAN's, whose gap is 1.72 eV with the supercell's settings. Unless it is said below, a deep level stays put while those edges move, so its depth changes by that edge's shift.", "With r²SCAN, VASP also relaxed the states that are stable or nearly so in a larger supercell, of 144 atoms whose images lie 12.7 Å apart, and corrected them likewise. That changed their energies by −0.18 eV at +4, −0.15 eV at +3, −0.08 eV at +2, −0.07 eV at +1 and −0.04 eV at 0. The results include those changes, while the structures and the relaxation that follows a capture are the first cell's. Any other charge takes the change of the nearest one that was repeated. Counting from the valence-band top, the first cell alone gave (+3/+2) at 0.16 eV; (+2/+1) at 1.31 eV; (+1/0) at 1.57 eV.", "At a charge of +3, with one unpaired electron and 42% of the atoms' spin on one C and one Pt, it has 4 Si at 2.24 to 2.29 Å and 1 C at 2.41 Å, and one C atom has moved 2.6 Å away from it, and two C have formed a bond of 1.32 Å. At a charge of +2, it has 4 Si at 2.23 to 2.26 Å and 1 C at 2.28 Å, and one C atom has moved 2.6 Å away from it, and two C have formed a bond of 1.35 Å. At a charge of +1, with one unpaired electron and 56% of the atoms' spin on one C, it has 4 Si at 2.25 Å and 1 C at 2.28 Å, and one C atom has moved 2.6 Å away from it, and two C have formed a bond of 1.41 Å. At a charge of 0, it has 4 C at 2.00 to 2.34 Å and 5 Si at 2.13 to 2.42 Å.", "From its element at 0 K, whatever else that would form, it costs 0.86 eV less.", "At a charge of +1 the defect can capture a hole from the valence-band top, which frees 1.32 eV. The atoms then move, by 0.8 amu^½ Å in mass-weighted distance, and give 0.41 eV to phonons, so the emission peaks at 0.91 eV. Of that relaxation, 0.09 eV is the correction for the cell's size, mostly for the ions' polarisation beyond it. The motion and its forces are only those within the cell. By the forces that set off that motion, the phonons' mean energy is 100 meV, and so the Huang–Rhys factor is 4.1. That makes the band 0.48 eV wide at half its height in the cold, and 0.49 eV at 300 K. The two states' parabolas cross 0.50 eV up, which is the classical barrier to capture without light. Any error in HSE06's gap passes into these energies. Stiff modes rule the phonons' mean energy, so the Huang–Rhys factor is a lower bound. This isn't the light of a transition within Pt's own d or f shells, which wasn't calculated. In our tests of an earlier version of this method in GaN, emission peaks were 0.15 to 0.9 eV too low, or 4 to 26% of its gap.", "Where Pt has a partly filled d or f shell, its levels are less sure, since r²SCAN misplaces such a shell. No run was made at a negative charge, since the search stops where PBEsol shows no level of the defect's own for more electrons, so such a state isn't ruled out. That near the valence-band top, and at so high a charge, (+3/+2) may not lie in the gap at all, given the error of the correction for the cell's size.", "At a charge of +4, where it isn't stable, the last carriers may be the band's own, which only so small a cell holds near the defect. The size correction reaches 4.1 eV in the first supercell, so the energy at a charge of +4 and +3 is less sure. The level (+3/+2) lies inside r²SCAN's own valence band, and would leave the gap if it moved with that edge to HSE06's.", "The chemical potentials rest on energies at 0 K in r²SCAN, by our DFT code, of the elements, the host and any competing phases, each relaxed within its symmetry and searched for lower magnetic states in small cells. Those phases were picked from lists of known and predicted crystals by earlier calculations and learned potentials' estimates, so one may have been missed. Unmeasured cells that seem to be only the host with a little of the guest weren't counted.", "At a charge of +3, +2 and +1 it has in effect taken one C's site in the first supercell, so the atom without a site is the host's."], "on HSE06": ["Our DFT code then relaxed the perfect cell and nine of the defect's structures in HSE06, on the same lattice. The perfect cell's atoms hardly moved. The valence-band top is the perfect cell's highest level, moved by HSE06's step from its k-point to the true top, and the gap of 2.2 eV is HSE06's by our DFT code.", "At each structure's end our DFT code searched for a lower electronic state, with the net spin free. The atoms were held in that search, so it can miss a state that is lower only once they have moved. For the states that count it found none more than 0.03 eV lower.", "Last, this hybrid relaxed the defect straight from each supplied structure. At +4, +3, +2 and +1 that gave the state that counts, whose gain on relaxing is from there.", "With r²SCAN, VASP also relaxed the states that are stable or nearly so in a larger supercell, of 144 atoms whose images lie 12.7 Å apart, and corrected them likewise. That changed their energies by −0.18 eV at +4, −0.15 eV at +3, −0.08 eV at +2, −0.07 eV at +1 and −0.04 eV at 0. HSE06 wasn't run in that cell, and its energies at those charges are given the same changes. Any other charge takes the change of the nearest one that was repeated.", "As the Fermi level rises through the gap, the defect's charge goes from +2 to 0. (+2/0) lies 1.24 eV above the valence-band top and 0.99 eV below the conduction-band bottom. It takes more than one electron at once, but there the charge +1 lies 0.00 eV higher, so near that a negative U isn't shown. No negative state was found to be stable in the gap.", "Counting from the valence-band top, the study from r²SCAN's energies, in the same gap, has (+3/+2) at 0.23 eV; (+2/+1) at 1.32 eV; (+1/0) at 1.60 eV.", "At a charge of +2, it has 4 Si at 2.24 to 2.28 Å and 1 C at 2.25 Å, and one C atom has moved 2.6 Å away from it, and two C have formed a bond of 1.35 Å. At a charge of 0, it has 4 C at 1.99 to 2.32 Å and 5 Si at 2.13 to 2.42 Å.", "At a charge of +4 it can rearrange, but the best such structure that was found misses being stable by 0.21 eV where it comes nearest: it has 4 Si at 2.23 to 2.26 Å, and one C atom has moved 3.1 Å away from it, and two C have formed a bond of 1.26 Å.", "The defect's own relaxation in HSE06 gained 0.03 eV at +4, 0.01 eV at +3, 0.01 eV at +2, 0.01 eV at +1 and 0.01 eV at 0.", "The following capture's numbers are only for information, and aren't settled, since one of its two states isn't counted as stable. At a charge of 0 the defect can capture a hole from the valence-band top, which frees 1.23 eV. The atoms then rearrange, by 21.3 amu^½ Å in mass-weighted distance, and give 0.43 eV to phonons, so the emission peaks at 0.80 eV. Of that relaxation, 0.16 eV is the correction for the cell's size, mostly for the ions' polarisation beyond it. The motion and its forces are only those within the cell. An atom moves by 1.5 Å or more, even to the nearest copy of the final structure. Any error in HSE06's gap passes into these energies. So this capture's relaxation may include a step from one well to another, which one pair of parabolas doesn't describe, and no phonon energy, Huang–Rhys factor, barrier or width is given. The two charges' structures weren't found in matching places and orientations, and copies that are alike in the crystal can differ in energy in this supercell at its one k-point. So the final state was relaxed again from its copy nearest the initial structure, and ended 0.09 eV higher. The relaxation above is to the state as first found, and is unsure by at least that difference, which is 20% of it. This capture is at the level (+1/0), 1.23 eV above the valence-band top and 0.99 eV below the conduction-band bottom. That isn't among the levels above, since the state at a charge of +1 misses being stable by 0.00 eV where it comes nearest. In that state, with one unpaired electron and 41% of the atoms' spin on one C, it has 4 Si at 2.24 to 2.26 Å and 1 C at 2.25 Å, and one C atom has moved 2.6 Å away from it, and two C have formed a bond of 1.41 Å. The guest has a host atom's site at a charge of +1 but not at 0, so the zero-phonon line and any relaxation energy include that rearrangement, which a capture may not bring about.", "Where Pt has a partly filled d or f shell, its levels are less sure, since its starting structures and spins come mostly from semilocal functionals, and a hybrid too can misplace such a shell. No run was made at a negative charge, since the search stops where PBEsol shows no level of the defect's own for more electrons, so such a state isn't ruled out.", "At a charge of +2 it has in effect taken one C's site in the first supercell, so the atom without a site is the host's."], "on DD-RSH-CAM": ["Our DFT code then relaxed the perfect cell and nine of the defect's structures in DD-RSH-CAM, on the same lattice. The perfect cell's atoms hardly moved. The valence-band top is the perfect cell's highest level, moved by DD-RSH-CAM's step from its k-point to the true top, and the gap of 2.4 eV is DD-RSH-CAM's by our DFT code. DD-RSH-CAM's share of exact exchange falls from 100% at short range to 15% at long range, which is the inverse of the crystal's electronic permittivity, and is half way between at 0.3 Å.", "At each structure's end our DFT code searched for a lower electronic state, with the net spin free. The atoms were held in that search, so it can miss a state that is lower only once they have moved. For the states that count it found none more than 0.03 eV lower.", "Last, this hybrid relaxed the defect straight from each supplied structure. At +4, +3, +2 and +1 that gave the state that counts, whose gain on relaxing is from there.", "With r²SCAN, VASP also relaxed the states that are stable or nearly so in a larger supercell, of 144 atoms whose images lie 12.7 Å apart, and corrected them likewise. That changed their energies by −0.18 eV at +4, −0.15 eV at +3, −0.08 eV at +2, −0.07 eV at +1 and −0.04 eV at 0. DD-RSH-CAM wasn't run in that cell, and its energies at those charges are given the same changes. Any other charge takes the change of the nearest one that was repeated.", "As the Fermi level rises through the gap, the defect's charge goes from +4 to +3, then +2, then +1, then 0. (+4/+3) lies 0.03 eV above the valence-band top and 2.42 eV below the conduction-band bottom. (+3/+2) lies 0.16 eV above the valence-band top and 2.29 eV below the conduction-band bottom. (+2/+1) lies 1.41 eV above the valence-band top and 1.03 eV below the conduction-band bottom. (+1/0) lies 1.47 eV above the valence-band top and 0.98 eV below the conduction-band bottom. No negative state was found to be stable in the gap.", "Counting from the valence-band top, the study from r²SCAN's energies, in HSE06's gap of 2.2 eV, has (+3/+2) at 0.23 eV; (+2/+1) at 1.32 eV; (+1/0) at 1.60 eV. That puts (+3/+2) 2.00 eV, (+2/+1) 0.90 eV and (+1/0) 0.63 eV below HSE06's conduction-band bottom.", "At a charge of +4, it has 4 Si at 2.23 to 2.26 Å, and one C atom has moved 3.1 Å away from it, and two C have formed a bond of 1.26 Å. At a charge of +3, with one unpaired electron and 42% of the atoms' spin on two C and one Pt, it has 4 Si at 2.24 to 2.30 Å and 1 C at 2.39 Å, and one C atom has moved 2.6 Å away from it, and two C have formed a bond of 1.32 Å. At a charge of +2, it has 4 Si at 2.24 to 2.27 Å and 1 C at 2.25 Å, and one C atom has moved 2.6 Å away from it, and two C have formed a bond of 1.35 Å. At a charge of +1, with one unpaired electron and 41% of the atoms' spin on one C, it has 4 Si at 2.23 to 2.26 Å and 1 C at 2.26 Å, and one C atom has moved 2.6 Å away from it, and two C have formed a bond of 1.41 Å. At a charge of 0, it has 4 C at 1.99 to 2.33 Å and 5 Si at 2.12 to 2.43 Å.", "The defect's own relaxation in DD-RSH-CAM gained 0.03 eV at +4, 0.01 eV at +3, 0.01 eV at +2, 0.01 eV at +1 and 0.01 eV at 0.", "At a charge of +1 the defect can capture a hole from the valence-band top, which frees 1.41 eV. The atoms then move, by 0.9 amu^½ Å in mass-weighted distance, and give 0.48 eV to phonons, so the emission peaks at 0.94 eV. Of that relaxation, 0.09 eV is the correction for the cell's size, mostly for the ions' polarisation beyond it. The motion and its forces are only those within the cell. By the forces that set off that motion, the phonons' mean energy is 104 meV, and so the Huang–Rhys factor is 4.6. That makes the band 0.52 eV wide at half its height in the cold, and 0.53 eV at 300 K. The two states' parabolas cross 0.46 eV up, which is the classical barrier to capture without light. Any error in DD-RSH-CAM's gap passes into these energies. Stiff modes rule the phonons' mean energy, so the Huang–Rhys factor is a lower bound. This isn't the light of a transition within Pt's own d or f shells, which wasn't calculated. This hybrid's light, as it's calculated here, wasn't checked against measurement.", "Where Pt has a partly filled d or f shell, its levels are less sure, since its starting structures and spins come mostly from semilocal functionals, and a hybrid too can misplace such a shell. No run was made at a negative charge, since the search stops where PBEsol shows no level of the defect's own for more electrons, so such a state isn't ruled out. That near the valence-band top, and at so high a charge, (+4/+3) and (+3/+2) may not lie in the gap at all, given the error of the correction for the cell's size.", "The charges +3 and +1 are stable by 0.07 eV at most, which is within this method's error, so they may not all be stable.", "The search can miss holes that are trapped on separate anions, and the hybrid was given a further start for them only where its notes say so, on one choice of atoms. So a state with several holes may lie lower than any here, by some tenths of an eV or more, which would move or add levels on the valence band's side.", "At a charge of +4, +3, +2 and +1 it has in effect taken one C's site in the first supercell, so the atom without a site is the host's."]}, "run_times": ["HSE06 single point, with a search for lower states, in our DFT code (72 atoms): 85 s on 8 vCPUs (AMD EPYC).", "HSE06 relaxation, with a search for lower states, in our DFT code (72 atoms): 34 s on 8 vCPUs (AMD EPYC).", "HSE06 band edges of the host in our DFT code (2 atoms): 5 s on 16 vCPUs (AMD EPYC).", "HSE06 relaxation, with a search for lower states, in our DFT code, 5 runs (73 atoms): 11 to 22 s each on one H200.", "DD-RSH-CAM single point, with a search for lower states, in our DFT code (72 atoms): 107 s on 8 vCPUs (AMD EPYC).", "DD-RSH-CAM relaxation, with a search for lower states, in our DFT code (72 atoms): 48 s on 8 vCPUs (AMD EPYC).", "DD-RSH-CAM band edges of the host in our DFT code (2 atoms): 7 s on 16 vCPUs (AMD EPYC).", "DD-RSH-CAM relaxation, with a search for lower states, in our DFT code, 5 runs (73 atoms): 18 to 36 s each on one H200.", "HSE06 relaxation, with a search for lower states, in our DFT code, 5 runs (73 atoms): 13 to 16 s each on one H100.", "HSE06 single point, with a search for lower states, in our DFT code (73 atoms): 13 s on one H100.", "DD-RSH-CAM relaxation, with a search for lower states, in our DFT code, 5 runs (73 atoms): 19 to 25 s each on one H100.", "DD-RSH-CAM single point, with a search for lower states, in our DFT code (73 atoms): 12 s on one H100.", "HSE06 single point of a reference in our DFT code (1 atoms): 16 s on 8 vCPUs (AMD EPYC).", "r²SCAN single point, with a search for lower states, in our DFT code, 5 runs (72 to 73 atoms): 28 to 98 s each on 8 vCPUs (AMD EPYC, AMD EPYC 9755).", "r²SCAN single point of a reference in our DFT code (1 atoms): 3 s on 8 vCPUs (AMD EPYC).", "G₀W₀ of the host in our DFT code (2 atoms): 6 s on 16 vCPUs (AMD EPYC).", "G₀W₀ of a doped supercell in our DFT code, 2 runs (73 atoms): 44 to 51 s each on 16 vCPUs (AMD EPYC, AMD EPYC 9755)."]}